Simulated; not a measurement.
{"formula": "CaPtP", "space_group": "I4_1md", "property": "electric field gradients and quadrupole couplings", "method": {"name": "r²SCAN", "program": "dft", "known_error": "In our tests on 74 crystals, 83 quadrupole couplings of various elements lay typically 10% from the measured ones, and within 25% four times in five, though small ones can be far off."}, "notes": ["The gradients are for atoms at rest. Vzz is the tensor's principal value of largest size. A coupling is the size of eQVzz/h, for the isotope's tabulated quadrupole moment Q (Stone, IAEA, INDC(NDS)-0833, 2021).", "Spin–orbit coupling is left out, which can move the gradients at and beside Pt. In our tests it moved some heavy elements' by next to nothing, and Bi's in Bi₂Se₃ by over half."], "caution": "Some of these results are doubtful; see the notes after them.", "structure": {"cell": {"a": 4.063, "c": 14.188}, "sites": [["Ca", "4a", 0, 0, 0], ["Pt", "4a", 0, 0, 0.4154], ["P", "4a", 0, 0, 0.581]], "relaxed_in": "r²SCAN", "starting_structure": "a calculated one from the Alexandria database"}, "values": {"sites": {"Ca": {"Vzz_1e21_V_per_m2": -0.23, "asymmetry": 0.18, "Vzz_axis": "at right angles to c", "isotope": "43Ca", "quadrupole_coupling_size_MHz": 0.226, "highest_NQR_line_MHz": 0.048}, "Pt": {"Vzz_1e21_V_per_m2": null}, "P": {"Vzz_1e21_V_per_m2": -1.98, "asymmetry": 0.39}}}, "ground_state": {"method": "r²SCAN", "program": "dft", "energy_above_hull_meV_per_atom": 16, "magnetic_order": "none"}, "notes_on_the_results": {"notes": ["In 10²¹ V/m², Vzz comes out as +37.9 (asymmetry 0.17) at Pt. That isn't given as a value, since it's what is left of large parts that cancel, on which our codes have disagreed.", "At P, a coarser mesh of k-points may change the gradient by up to a quarter, or by 0.04 × 10²¹ V/m² where it is small.", "The remaining notes are on the crystal's structure and ground state.", "The crystal lies 16 meV per atom above another structure of this formula, one from the Materials Project in space group Pmc2_1."]}, "run_times": {"this_property": ["r²SCAN single point with electric field gradients (6 atoms, 3,200 k-points): 17 s on 16 vCPUs (Intel Xeon).", "r²SCAN single point with electric field gradients (6 atoms, 1,728 k-points): 29 s on 4 vCPUs (Intel Xeon).", "Together these used 6.5 vCPU-minutes."]}}